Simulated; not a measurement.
{"formula": "GaCrTe3", "space_group": "Pnma", "property": "band gap", "method": {"name": "HSE06, without phonons or spin–orbit coupling", "program": "dft", "known_error": "In our tests on 44 magnetic insulators of 3d metals, HSE06 missed the measured gap, mostly an edge of absorption, by 0.7 eV on average, and was usually too wide."}, "notes": ["Spin–orbit coupling, which is left out, may narrow this gap.", "In our tests on 257 tellurides, it took 0.2 eV off the gap in the median, and up to 0.6.", "HSE06 can open a false gap in a magnetic chalcogenide, pnictide or intermetallic compound of V, Cr, Fe, Co or Ni that is really a metal, or make a real gap far too wide: in one of our tests three times the measured one.", "HSE06 with spin–orbit coupling isn't set up here for magnets.", "The remaining notes are on the crystal's structure and ground state.", "The ground state's band edges weren't searched for again with spin–orbit coupling, so its gap with that may be too wide. The ground state's two gaps alone don't show whether spin–orbit coupling has inverted the bands.", "r²SCAN+rVV10 can choose the wrong magnetic order, or give one to a crystal that really has none."], "caution": "The crystal's structure or ground state is in some doubt; see the notes after the results.", "values": {"band_gap_eV": 0.72, "gap_type": "direct", "valence_top_at": "Γ", "conduction_bottom_at": "Γ", "least_direct_gap_eV": 0.72, "band_gap_with_spin_orbit_eV": null}, "structure": {"cell": {"a": 10.938, "b": 4.053, "c": 13.34}, "sites": [["Ga", "4c", 0.2285, 0.25, 0.2052], ["Cr", "4c", 0.404, 0.25, 0.8883], ["Te", "4c", 0.2692, 0.25, 0.3961], ["Te", "4c", 0.4187, 0.25, 0.6764], ["Te", "4c", 0.4268, 0.25, 0.0942]], "relaxed_in": "r²SCAN+rVV10", "starting_structure": "a guess, made by putting other elements into another crystal's structure, and relaxing or resizing it with learned potentials"}, "ground_state": {"method": "r²SCAN+rVV10", "program": "dft", "energy_above_hull_meV_per_atom": 0, "band_gap_eV": 0.44, "band_gap_with_spin_orbit_eV": 0.17, "magnetic_order": "ferromagnetic", "kind_of_order_is_decided_in_this_method": false}, "notes_on_the_results": {"notes": ["Both edges belong to the majority spin.", "The remaining notes are on the crystal's structure and ground state.", "The magnetic order is undecided, since the lowest states are too close to rank with confidence.", "The gap depends on the order: in r²SCAN+rVV10 and on the same k-points, another state, with opposed spins and no net moment, has a gap that is 0.12 eV wider."]}, "run_times": {"this_property": ["HSE06 single point with band energies, 2 runs (20 atoms, 12 k-points, bands at 5 k-points, spin-polarised): 47 to 59 s each on 32 vCPUs (AMD EPYC).", "PBEsol+U single point, 6 runs (20 atoms, 6 k-points, spin-polarised): 15 to 24 s each on 4 vCPUs (AMD EPYC), summing to 1.9 min.", "PBEsol+U search for the lowest filling of the orbitals (20 atoms, 6 k-points, spin-polarised, light settings): 24 s on 4 vCPUs (AMD EPYC).", "Together these used 66 vCPU-minutes."]}}